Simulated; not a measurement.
{"formula": "Sr2Pd3In5", "space_group": "Cmc2_1", "property": "plasma frequency and Fermi velocity", "method": {"name": "r²SCAN", "program": "The DFT code and BoltzTraP2 26.3.1", "known_error": "In our tests on 28 metals, its plasma frequencies missed the measured ones by 13% in the median and were mostly too high, most of all in the magnets Fe and FeSn, at 1.7 and 2.6 times the measured."}, "notes": ["BoltzTraP2 interpolated the bands from 1480 irreducible k-points. The sums over the Fermi surface are at 300 K, without spin–orbit coupling. The plasma frequency is Drude's, unscreened. All electrons are taken to have one mean free path λ, which isn't calculated. Correlations that make electrons heavier are left out."], "values": {"plasma_frequency_eV": 3.44, "rms_fermi_velocity_1e5_m_per_s": 4.58, "resistivity_times_mean_free_path_1e-16_ohm_m2": 20.4, "lowest_plasma_frequency_eV": 2.32, "highest_plasma_frequency_eV": 4.41, "resistivity_times_mean_free_path_along_best_axis_1e-16_ohm_m2": 12.8, "resistivity_times_mean_free_path_along_worst_axis_1e-16_ohm_m2": 42.7}, "structure": {"cell": {"a": 4.633, "b": 26.833, "c": 7.502}, "sites": [["Sr", "4a", 0, 0.0241, 0], ["Sr", "4a", 0, 0.3246, 0.0718], ["Pd", "4a", 0, 0.1095, 0.7517], ["Pd", "4a", 0, 0.271, 0.5873], ["Pd", "4a", 0, 0.4495, 0.7894], ["In", "4a", 0, 0.0994, 0.3752], ["In", "4a", 0, 0.2059, 0.8846], ["In", "4a", 0, 0.2106, 0.2803], ["In", "4a", 0, 0.3732, 0.5238], ["In", "4a", 0, 0.4477, 0.1713]], "relaxed_in": "r²SCAN", "starting_structure": "a calculated one from the Alexandria database"}, "ground_state": {"method": "r²SCAN", "program": "dft", "energy_above_hull_meV_per_atom": 45, "magnetic_order": "none"}, "notes_on_the_results": {"notes": ["The plasma frequency is 4.41 eV along a, 3.26 along c and 2.32 along b, with a root mean square of 3.44. On their own k-mesh, these sums have 0.50 states per eV and atom at the Fermi level.", "The resistivity times λ is 12.8 × 10⁻¹⁶ Ω m² along a, 21.9 along c and 42.7 along b, with a harmonic mean of 20.4.", "The remaining notes are on the crystal's structure and ground state.", "Another structure of this formula, one from Alexandria in space group Ibam, lies 12 meV per atom below the crystal."]}, "run_times": {"this_property": ["r²SCAN single point with band energies, 10 runs (20 atoms, 120 k-points): from 43 s (bands at 43 k-points) to 5.0 min (bands at 740 k-points) on 16 vCPUs (Intel Xeon), summing to 32 min.", "BoltzTraP2, band interpolation and Boltzmann transport, 5 runs (20 atoms, 13 bands): from 4 s (43 irreducible k-points) to 21 s (1,480 irreducible k-points) on 4 vCPUs (AMD EPYC), summing to 41 s.", "Together these used 8.6 vCPU-hours."]}}